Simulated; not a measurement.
{"material": "amorphous Ti₄₄La₂₂Si₂₀Hf₁₄ oxide", "nominal_atomic_percent": {"Hf": 4.84, "La": 7.61, "O": 65.4, "Si": 6.92, "Ti": 15.22}, "how_its_cells_were_made": "The learned potential PET-MAD-S 1.6 cooled 6 melts of about 102 atoms (starting temperature 3000 to 3800 K) at 66 to 84 K/ps, with its pressure corrected to DFT's, to 45% of their starting temperature, and then to 300 K in a few ps. VASP, in r²SCAN+rVV10 without spin, then relaxed each glass's atoms and volume at 0 K. Springs kept the hot anions from pairing. So fast a quench leaves more disorder than a real glass has, and the composition may really crystallise or unmix.", "cells": 6, "density": {"method": "The volume that VASP's r²SCAN+rVV10 gave after the learned potential's quench.", "known_error": "It was 4% from the measured density (root mean square) in 45 oxide glasses and dense films.", "g_per_cm3": 4.98}, "thermal_conductivity": {"method": "Calculated by the harmonic theory of Allen and Feldman, in r²SCAN+rVV10 without spin, by our plane-wave PAW DFT code. That relaxed each cell's atoms again at its volume, to 0.003 eV/Å, and found its force constants by perturbation theory, at 500 eV and Γ. They were interpolated to 4×4×4 wavevectors, with the long-ranged forces of the Born charges. A mode's diffusivity sums its couplings to the others by the heat flux, and we gave that sum's delta function a Gaussian's standard deviation of 1.1 to 1.2 meV, which is four spacings of the lower half of the modes. The modes have Bose–Einstein statistics, and the structure is frozen at every temperature. Anharmonicity, the long free paths of sound waves, any electrons' heat and a film's interfaces are left out.", "known_error": "It usually reads low, and it failed its check on films. For about 55 bulk oxide glasses at room temperature, it gave a median 0.8 of the measured value, and 0.65 to 1.1 for eight in ten. About a quarter of those were measured as diffusivities, which we multiplied by our own heat capacities. For 19 oxide and nitride films the median was 0.8 too, but that range was 0.5 to 1.6, and it predicted the changes between one laboratory's films no better than assuming none. In–Zn and In–Ga–Zn oxides read 0.45 to 0.75, and no oxide of Hf or Zr could be checked. Other temperatures are nearly unchecked, and the cold values can be much lower still, as Si₃N₄'s was at 100 K.", "numerical_tests": "In tests on three to fourteen oxide cells each, other k-points, a higher cutoff or HSE06 moved the value at 300 K by under 2%. Twice the atoms moved Al₂O₃'s by 2%, and SiO₂'s by −1 ± 8%. VASP's force constants, with our own sum, agreed within 3% in two cells.", "cautions": ["Some of these results are doubtful; see the notes after them."], "at_300_k_w_per_m_k": 0.768, "its_standard_error_over_the_cells": 0.009, "by_cell_at_300_k_w_per_m_k": {"1": 0.745, "2": 0.77, "3": 0.805, "4": 0.751, "5": 0.76, "6": 0.777}, "thermal_diffusivity_at_300_k_mm2_per_s": 0.334, "by_temperature_w_per_m_k": {"100 K": 0.377, "150 K": 0.523, "200 K": 0.631, "250 K": 0.71, "300 K": 0.768, "400 K": 0.843, "500 K": 0.887, "600 K": 0.914}, "notes_on_the_results": {"cautions": ["In cell 2, some interpolated modes away from Γ are imaginary, and are left out."]}}, "minimum_thermal_conductivity": {"method": "Cahill and Pohl's formula, for comparison, with the speeds of sound from Voigt's averages of VASP's r²SCAN+rVV10 elastic constants. For those a learned potential proposed how the ions follow a strain.", "known_error": "For about 75 oxides and nitrides, the value at 300 K was a median 1.0 times the measured one, and 0.7 to 1.6 for eight in ten. Such cells' Young's moduli average about a fifth under the measured ones, so the speeds are probably a tenth low.", "longitudinal_and_transverse_speeds_km_per_s": [5.28, 2.74], "at_300_k_w_per_m_k": 0.96, "at_high_temperature_w_per_m_k": 1.1}, "thermodynamics": {"method": "Our harmonic sums over the same r²SCAN+rVV10 modes of our DFT code, at constant volume.", "known_error": "They weren't checked against measurements. They leave out anharmonicity, expansion, the glass transition and the configurational entropy.", "heat_capacity_j_per_g_k": {"100 K": 0.188, "150 K": 0.284, "200 K": 0.36, "250 K": 0.417, "300 K": 0.461, "400 K": 0.521, "500 K": 0.556, "600 K": 0.579}, "vibrational_entropy_at_300_k_j_per_k_and_mole_of_atoms": 18.7, "zero_point_energy_mev_per_atom": 75.6}, "vibrations": {"method": "Our sums over the same harmonic r²SCAN+rVV10 modes and Allen–Feldman diffusivities of our DFT code, with the cells pooled. A participation ratio is 1 where all atoms share a mode's energy equally.", "known_error": "They weren't checked against measurements. In four cells of various glasses, VASP's wavenumbers agreed within about 5 cm⁻¹ (root mean square). So small a cell describes the lowest band poorly, and overstates a localised mode's participation ratio.", "columns": ["per cent of the modes", "their mean diffusivity in mm²/s", "per cent of the conductivity at 300 K", "their mean participation ratio at Γ", "per cent of the infrared intensity at Γ, by the Born charges of every cell"], "by_wavenumber_per_cm": {"0 to 100": [8.6, 0.566, 20.1, 0.18, 1.0], "100 to 200": [16.8, 0.37, 24.7, 0.36, 5.0], "200 to 300": [16.5, 0.312, 19.0, 0.43, 9.6], "300 to 400": [14.3, 0.288, 13.6, 0.4, 13.7], "400 to 500": [11.9, 0.258, 8.8, 0.35, 15.3], "500 to 600": [9.3, 0.264, 5.9, 0.29, 16.7], "600 to 700": [6.8, 0.309, 4.1, 0.26, 11.7], "700 to 800": [5.1, 0.248, 2.0, 0.18, 8.6], "800 to 900": [4.4, 0.178, 1.0, 0.13, 7.2], "900 to 1000": [4.1, 0.139, 0.5, 0.09, 6.8], "1000 to 1100": [1.9, 0.165, 0.2, 0.07, 4.0], "1100 to 1200": [0.2, 0.03, 0.0, 0.02, 0.3]}}, "dielectric_response": {"method": "Perturbation theory in r²SCAN+rVV10 by our DFT code, on a shifted 2×2×2 mesh, with the ions' part from the harmonic modes at Γ. One soft mode can dominate that part in a cell, so these are medians over every cell.", "known_error": "These weren't themselves checked against measurements. In 356 oxide cells both constants were a median 2% above those of a method in VASP, whose static constant erred by about 25% against measured oxides. That one was 1.6 to 1.8 times too high for five of nine films with much La or Zr, and only 0.4 to 0.6 of the four highest measured constants, those of Nb₂O₅, SrTa₂O₆, LaLuO₃ and a bismuth borate.", "electronic_dielectric_constant": 4.12, "static_dielectric_constant": 18.4, "mean_born_charges_e": {"Hf": 5.09, "La": 4.33, "O": -2.32, "Si": 3.61, "Ti": 4.59}}, "run_times": ["r²SCAN+rVV10 relaxation, perturbation theory with a field and Allen–Feldman sums in our DFT code, 6 runs (96 to 104 atoms): 433 to 733 s each on 16 vCPUs (AMD EPYC)."]}